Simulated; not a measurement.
{"fragment": "SiH3CH3", "formula": "SiCH6", "covered_by": "Si*, 18 in the cell, or 14.5 a nm²", "face": "tetragonal WSi₂(112)", "about": "Part of a network of reactions for the thermal atomic layer deposition of WSi2 on itself. The slab was cut from the crystal at rev-vdW-DF2's lattice (a = 3.226, c = 7.858 Å), and is 8.4 Å thick, with its lowest 57% of atoms held and Si outermost. In rev-vdW-DF2 it had the lowest surface energy of 19 endings of 9 low-index faces that aren't polar, each in its smallest cell, at chemical potentials midway between those of the film's equilibria with its two neighbouring solids. In rev-vdW-DF2's tests of this slab with Cl, CO and an adatom, a finer k-mesh than the energies' moved an energy of adsorption by up to 0.005 eV (0.3%), a wider cell (where the site was the same) by 0.04 eV (2.4%), and more held layers by 0.09 eV (5.5%), where the percentages are of those energies' mean size. Its outer atoms shift off their symmetric places, in patterns that lie within 0.02 eV a cell of one another. The film is taken to be this form of the crystal, though it may grow in another, or be amorphous.", "method": "Plane-wave PAW DFT in our DFT code. rev-vdW-DF2 made the structures and vibrations, from starts that learned potentials proposed, and r²SCAN+rVV10, optB88-vdW and RPBE are single points on those structures. optB88-vdW is close kin to rev-vdW-DF2, so their agreement shows little. RPBE has no dispersion, so it binds large fragments too weakly, to the slab and to each other. A star marks what is adsorbed. Energies are electronic, with no zero-point energy unless they say so. PET-MAD ran with D3 dispersion. The slab is W24Si60, with its lowest 48 atoms held, in a cell of 1.24 nm² by 27.5 Å, with a dipole correction. Its k-mesh is 2×2 shifted for structures and 3×3 for energies, which are extrapolated from a Gaussian smearing of 0.2 eV. Each energy had a search for lower electronic states. rev-vdW-DF2's also tested for a magnet, and the other methods have spin only where it found one. In a bond or a structure the slab's atoms are marked (s) and the layer's (l), and z is from the slab's highest atom under the layer alone. Atoms count as bonded within 1.22 times the sum of their covalent radii plus 0.1 Å, and hollows of different stacking aren't told apart. Wavenumbers are with the slab held still, so by the reduced mass the stretch of a bond to one of its atoms is too low, by up to about half where that atom is much the lighter. The layer is held still too, so the stretch of a heavy atom's bond to one of its light atoms can be several times too low. The layer serves as the surface. Its atoms stay near their places in the lowest arrangement found in which all touch the slab, and none of the slab's moves by over about 1.8 Å. Each energy is taken against that layer alone. Whatever the equation names is added to the whole layer. Whether such a layer would form, or last at a process's temperature, isn't tested here.", "the_layer_alone_in_rev-vdW-DF2": {"copies_by_their_bonds": {"Si to 1 Si": 7, "Si to 2 Si and 1 W": 6, "Si to 2 Si": 2, "Si to 1 Si and 1 W": 1, "Si to 3 Si and 1 W": 1, "Si to 3 Si": 1}, "contacts_of_bonding_length_between_copies": {"Si–Si": 27}, "it_rebuilds_the_face": "It moves atoms of the slab by up to about 1.4 Å."}, "known_errors": ["Against 9 binding energies of H, O and small molecules on Ru, Rh and Ir, derived from measurements, the mean absolute error was 0.33 eV (29% of the mean size) in rev-vdW-DF2, 0.49 (43%) in r²SCAN+rVV10, 0.33 (29%) in optB88-vdW and 0.29 (25%) in RPBE. In rev-vdW-DF2, all of them were too strong. RPBE's error is mostly that of NH₃ and two alkanes, which it binds too weakly or not at all. In rev-vdW-DF2, 7 differences between them of over 0.2 eV (0.61 on average) were 25% off, and 100% had the right sign. So rev-vdW-DF2 missed our pass mark (0.2 eV and 25%, with differences under 50% off and 85% right in sign). Trends between faces are barely tested. No measured case had a halogen, a precursor or a large ligand, or was on Mo or a compound.", "That check is of clean faces. Among spectators only two values were checked, water's binding among O on Ru and CO's barrier to burning among O on Rh (with 0.44 of a layer, against the measured 0.5), and the mean absolute error was 0.18 eV (20% of the mean size) in rev-vdW-DF2, 0.33 (37%) in r²SCAN+rVV10, 0.18 (21%) in optB88-vdW and 0.27 (30%) in RPBE. These are too few for a pass.", "A lower arrangement may exist. A fragment that is no step's reactant has seldom had such a start.", "Of 161 random states and tops on covered faces, a search twice as long from another seed found one lower by over 0.1 eV for 29 (18%), by 1.12 eV at most, and only a higher one for 25. It found one for 1 of the 2 that had none.", "In 14 random cases with no spin in the narrower cells, VASP's r²SCAN+rVV10 gave the saddles' heights over their two ends within 0.008 eV of this program's on average (1.0% of their mean size), and 0.04 eV at worst."], "search": "The learned potential PET-MAD relaxed 40 starts, and then 16 changes to the lowest. The starts brought the free molecule down onto the layer, so a lower form may lie behind a barrier. Another learned potential relaxed the lowest again, with more starts. DFT relaxed 6 of the proposed structures. The given state is from one that was taken from the path of a step.", "reaction": "SiH3CH3(g) → SiH3CH3*", "its_energy_eV": {"clean": {"rev-vdW-DF2": -0.31, "r²SCAN+rVV10": -0.32, "optB88-vdW": -0.38, "RPBE": 0.15}}, "in_rev-vdW-DF2": {"bonded": "no bond to the slab", "bonded_on_the_clean_face": "no bond to the slab", "bonds_to_the_slab_Å": "none, and the nearest contact is 2.71 Å", "own_bonds_Å": {"C1–H2": 1.1, "C1–H3": 1.1, "C1–H4": 1.1, "C1–Si5": 1.88, "Si5–H6": 1.5, "Si5–H7": 1.49, "Si5–H8": 1.49}, "bader_charge_e": -0.03, "bader_charges_e": {"C1": -0.72, "H2": 0.01, "H3": 0.02, "H4": 0.01, "Si5": 2.65, "H6": -0.68, "H7": -0.66, "H8": -0.66}, "work_function_eV": {"the_layer_alone": 4.77, "with_it": 4.72}, "wavenumbers_cm-1": "36 41 55 63 81 121 208 498 503 682 843 849 899 906 919 1236 1402 1407 2077 2149 2155 2936 3009 3018", "structure_Å": "C1 0.00 0.00 4.77; H2 -0.49 0.72 4.10; H3 0.01 0.43 5.78; H4 1.04 -0.12 4.44; Si5 -0.90 -1.65 4.76; H6 -0.85 -2.27 3.39; H7 -0.26 -2.61 5.71; H8 -2.34 -1.49 5.12"}, "doubts": ["Some of these results are doubtful; see the notes after them."], "notes_on_the_results": {"doubts": ["SiH3CH3* moves an atom of the slab or the layer by 1.22 Å, so it doesn't simply lie on the face as that was cut.", "In rev-vdW-DF2 1 of 6 starts of SiH3CH3* didn't stay as they were. The lowest of those moved an atom of the surface by 1.7 Å, 0.39 eV above the given state."]}, "run_times": ["a search for a fragment's layers with the learned potential PET-MAD (113 atoms): 3,032 s on 16 vCPUs (AMD EPYC).", "anneals by molecular dynamics, and relaxations with a learned potential, and not DFT (102 atoms): 103 s on one shared H100.", "relaxations with a learned potential, and not DFT, 2 runs (102 to 110 atoms): 2 to 7 s each on one shared H100.", "rev-vdW-DF2 relaxation of a slab in our DFT code, 11 runs (102 to 110 atoms): 54 to 445 s each on 16 vCPUs (AMD EPYC, Intel Xeon).", "rev-vdW-DF2 single point on a slab in our DFT code, with a search for lower electronic states, 4 runs (102 to 110 atoms): 28 to 618 s each on 16 vCPUs (AMD EPYC, Intel Xeon).", "a search for a fragment's poses with the learned potential PET-MAD (110 atoms): 336 s on 16 vCPUs (Intel Xeon).", "r²SCAN+rVV10 single point on a slab in our DFT code, with a search for lower electronic states, 2 runs (102 to 110 atoms): 154 to 391 s each on 16 vCPUs (AMD EPYC, Intel Xeon).", "optB88-vdW single point on a slab in our DFT code, with a search for lower electronic states, 2 runs (102 to 110 atoms): 45 to 80 s each on 16 vCPUs (AMD EPYC, Intel Xeon).", "RPBE single point on a slab in our DFT code, with a search for lower electronic states, 2 runs (102 to 110 atoms): 43 to 51 s each on 16 vCPUs (AMD EPYC).", "rev-vdW-DF2 force constants of an adsorbate by finite differences in our DFT code, 2 runs (110 atoms): 328 to 1,120 s each on 16 vCPUs (AMD EPYC, Intel Xeon)."]}